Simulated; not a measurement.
{"formula": "FePd3Pt2", "space_group": "Cmmm", "property": "electric field gradients and quadrupole couplings", "method": {"name": "r²SCAN", "program": "our DFT code", "known_error": "These runs use our DFT code's usual PAW data, as the ground state did."}, "notes": ["The gradients are for atoms at rest. Vzz is the tensor's principal value of largest size. A coupling is the size of eQVzz/h, for the isotope's tabulated quadrupole moment Q (Stone, IAEA, INDC(NDS)-0833, 2021). A site's number counts its element's sites in the structure's order.", "Spin–orbit coupling is left out, which can move the gradients at and beside Pt. In our tests it moved some heavy elements' by next to nothing, and Bi's in Bi₂Se₃ by over half.", "We haven't compared a gradient at Pt with measurement, so the known error doesn't cover it.", "The gradients are those of the magnetic state, whose order, uneven filling of the orbitals or slight distortion can give a site a gradient or an asymmetry that the structure's symmetry forbids. Where it makes a site's atoms differ, the largest is given. An NQR line leaves out the hyperfine field of that order, which would split it.", "The remaining notes are on the crystal's structure and ground state.", "r²SCAN can give a metal moments that are too large, or that the real one lacks, and can choose the wrong order."], "caution": "Some of these results are doubtful; see the notes after them.", "values": {"sites": {"Fe": {"Vzz_1e21_V_per_m2": 2.13, "asymmetry": 0.97}, "Pd1": {"Vzz_1e21_V_per_m2": -3.34, "asymmetry": 0.97, "isotope": "105Pd", "quadrupole_coupling_size_MHz": 53.2, "highest_NQR_line_MHz": 14.1}, "Pd2": {"Vzz_1e21_V_per_m2": 1.48, "asymmetry": 0.89, "isotope": "105Pd", "quadrupole_coupling_size_MHz": 23.6, "highest_NQR_line_MHz": 6.37}, "Pt": {"Vzz_1e21_V_per_m2": 2.07, "asymmetry": 0.76, "Vzz_axis": "along b"}}}, "structure": {"cell": {"a": 3.889, "b": 11.56, "c": 3.912}, "sites": [["Fe", "2a", 0, 0, 0], ["Pd", "2c", 0.5, 0, 0.5], ["Pd", "4i", 0, 0.338, 0], ["Pt", "4j", 0, 0.1633, 0.5]], "relaxed_in": "r²SCAN", "starting_structure": "a guess, made by putting other elements into another crystal's structure, and relaxing or resizing it with learned potentials"}, "ground_state": {"method": "r²SCAN", "program": "our DFT code", "energy_above_hull_meV_per_atom": 0, "magnetic_order": "ferromagnetic"}, "notes_on_the_results": {"notes": ["By Löwdin's projections in our DFT code, Pt's d orbitals hold 9.04 electrons, and dxy + dx²−y² − (dxz + dyz)/2 − dz² is +0.01, with z along the axis of Vzz. These counts move charge from anions to cations, so they compare only between sites with like neighbours, and to about 0.03 electron. A positive imbalance makes Vzz more positive, but uneven p orbitals, which aren't counted, often outweigh it.", "The gradient at Pd1, Pd2 and Pt is what is left of large parts that cancel. In our repeats of gradients over 0.3 × 10²¹ V/m² that passed our other checks, our DFT code's and VASP's sizes differed by over a quarter at 3 of 36 sites of Pd.", "At Fe, Pd1 and Pd2, a coarser mesh of k-points may change the gradient by up to a quarter, or by 0.04 × 10²¹ V/m² where it is small.", "Where the asymmetry is near 1, Vzz's sign and axis say little."]}, "run_times": {"this_property": ["Our DFT code, r²SCAN single point with electric field gradients, 3 runs (6 atoms, 4,500 k-points, spin-polarised): 55 s to 2.2 min each on 16 vCPUs (Intel Xeon), summing to 4.4 min.", "Our DFT code, r²SCAN search for the lowest filling of the orbitals with electric field gradients (6 atoms, 4,500 k-points, spin-polarised): 60 s on 16 vCPUs (Intel Xeon).", "Our DFT code, r²SCAN single point with electric field gradients on a coarser k-mesh as a check (6 atoms, 2,112 k-points, spin-polarised): 97 s on 4 vCPUs (Intel Xeon).", "Our DFT code, r²SCAN single point (6 atoms, 1,280 k-points, spin-polarised): 35 s on 16 vCPUs (AMD EPYC).", "Together these used 1.7 vCPU-hours."]}}